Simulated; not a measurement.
{"formula": "YVO4", "space_group": "I4_1/amd", "property": "the optical frequencies, with the atoms that move in each", "method": {"name": "lattice dynamics at Γ, starting from the crystal as relaxed in revPBE", "program": "our DFT code", "run_in": "revPBE", "as_run": ["Our DFT code calculated the vibrations at Γ by perturbation theory in revPBE, for the relaxed crystal."], "in_general": "The harmonic frequencies at the zone centre of the primitive cell are calculated in the ground state's own method and magnetic order, for a metal or an insulator. They leave out the longitudinal shift, anharmonicity and the rest of the zone, so they can't show that a crystal is stable. Against 15 or more crystals' measurements, r²SCAN's and HSE06's highest frequency was typically 2 or 3% off, more if soft. Our DFT code gives the force constants, or VASP the forces on displaced atoms, from which our own scripts take them. The scripts impose the crystal's symmetry and the acoustic sum rule, and find the modes."}, "notes": ["Our DFT code calculated the vibrations at Γ by perturbation theory in revPBE, for the relaxed crystal."], "structure": {"origin_choice": 2, "cell": {"a": 7.248, "c": 6.346}, "sites": [["Y", "4a", 0, 0.75, 0.125], ["V", "4b", 0, 0.25, 0.375], ["O", "16h", 0, 0.0667, 0.2015]], "relaxed_in": "revPBE", "starting_structure": "a measured one from the Crystallography Open Database"}, "values": {"lowest_optical_vibration_at_Γ_in_cm⁻¹": 108, "highest_vibration_at_Γ_without_the_longitudinal_shift_in_cm⁻¹": 862}, "notes_on_the_results": {"notes": ["Optical vibrations at Γ in cm⁻¹, each with the element that has the largest share of its kinetic energy: 108 (100% O), 128 (×2, 66% Y), 143 (91% Y), 156 (×2, 80% O), 177 (×2, 46% Y), 179 (100% O), 204 (52% Y), 220 (×2, 52% O), 232 (×2, 90% O), 245 (52% O), 260 (100% O), 302 (×2, 84% O), 341 (100% O), 357 (100% O), 376 (×2, 87% O), 425 (67% O), 432 (100% O), 462 (79% O), 747 (×2, 66% O), 774 (60% O), 782 (66% O), 802 (×2, 69% O), 846 (100% O), 862 (100% O). In a polar crystal these are the transverse frequencies.", "Each element's frequency in cm⁻¹, if one of its atoms moved in every primitive cell, all in step, with the other atoms held, as a root mean square over sites and directions: Y 162, V 492 and O 472. The root mean square of all the frequencies at Γ, with the three acoustic ones as zero, is 439 cm⁻¹."]}, "run_times": {"this_calculation": ["Our DFT code, revPBE DFPT Γ-point phonons with their ground state (12 atoms, 5×5×5 k-mesh): 24 s on 16 vCPUs (AMD EPYC)."]}}